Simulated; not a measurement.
{"material": "Au(111) on CaTiO₃(100) (orthorhombic perovskite structure)", "family": "metal films on oxides and halides", "design": {"metal": "Au(111)", "substrate": "CaTiO3(100)"}, "interface": "Au(111) on CaTiO₃(100) (orthorhombic perovskite structure)", "metal_structure": "fcc", "model": "A clean film on a clean face, at 0 K. It is strained to a common cell with at least six of its atoms to a layer, and never to a smaller one or a multiple of that, even where the two lattices match, so it usually meets the face at many different sites. The work of adhesion is the work to part them, or twice the metal's surface energy if that is less. The contact angle follows from it by the Young–Dupré equation.", "method": "r²SCAN+rVV10 with PAW at 450 eV, in the DFT code. The learned potential PET-MAD searched for the face's reconstruction and the film's placing, and DFT relaxed the lowest that it found, with the ceramic's lower half held and the film's outer layers rigid. There is no dipole correction. Each material's crystal and surface energy, and an insulator's band edges, were calculated once beforehand, and aren't among this design's timed runs.", "check_against_measurements": {"summary": "The work of adhesion was compared with published wetting, mostly read at second hand (Harding 1970, Ogino 1973, Li 1992, Gladkikh 2015, and others). Nearly all is of liquid drops, whose works were divided by 0.78, the median ratio of the liquids' measured tensions to the calculated surface energies. On 46 pairs, changes were 0.73 J/m² off, against 0.84 for predicting none, but changes of substrate alone were no better than predicting none, and Fe, Co and Ni on silica came out about 1 J/m² too low. So the least change is supported only for a change of metal. A single contact angle, fitted to all pairs, does better, at 0.60. Pairs that reacted in the laboratory were left out, though some are allowed here, such as Ti on MgO. The angle was not scored, and the height and the barrier are unchecked. Three pairs that were found later, on Y₂O₃ and BaTiO₃, were missed by 0.4 to 0.6 J/m², and leave those figures nearly as they are. Only 16 of the listed crystals were compared, so the rest are unchecked, as are films of Sb, Bi and compounds.", "properties": {"work of adhesion": {"bar": "missed, with an error in a change of 0.73 J/m² where at most 0.45 was allowed, and 73% of signs right where 80% were needed", "least_change_taken_as_resolved": "0.8 J/m²"}}, "failed": {"a work of adhesion's change between two substrates": "an error in a change of 0.68 J/m², against a bar of 0.45 and 0.60 for predicting no change"}}, "warnings": ["A barrier below about 1 eV may be no barrier at all, since r²SCAN's Fermi level stops near its own conduction edge, which lies up to 0.8 eV below HSE06's.", "There is no Hubbard U, and no spin unless the metal is a magnet, so electrons that pass to the oxide's cations are poorly described."], "work_of_adhesion_J_per_m2": 0.71, "work_to_part_J_per_m2": 0.71, "work_to_part_before_sides_relax_J_per_m2": 0.77, "work_to_part_by_PET_MAD_J_per_m2": 0.26, "given_back_as_sides_relax_J_per_m2": {"film": 0.01, "ceramic": 0.04}, "contact_angle_degrees": 115, "metal_surface_energy_J_per_m2": 1.22, "ceramic_surface_energy_mean_of_both_faces_J_per_m2": 1.37, "first_layer_above_highest_ceramic_atom_angstrom": 2.32, "first_layer_to_nearest_ceramic_atom": {"Au–O": {"least_angstrom": 2.33, "mean_angstrom": 2.95, "film_atoms": 11, "film_atoms_near_the_least": 3, "near_means_within_angstrom": 0.35}, "Au–Ca": {"least_angstrom": 3.12, "mean_angstrom": 3.67, "film_atoms": 11, "film_atoms_near_the_least": 2, "near_means_within_angstrom": 0.35}, "Au–Ti": {"least_angstrom": 3.33, "mean_angstrom": 3.81, "film_atoms": 11, "film_atoms_near_the_least": 5, "near_means_within_angstrom": 0.35}}, "in_the_top_angstrom_of_a_cell_of_the_bare_face": "4 O, 1 Ca and 2 Ti", "area_angstrom2": 81.4, "film_principal_strains": [0.0397, -0.0221], "angle_as_laid_between_film_shortest_in_plane_bond_and_face_shortest_repeat_degrees": 13.3, "k_mesh": [4, 3, 1], "electron_barrier_with_HSE06_edges_eV": 0.81, "ceramic_HSE06_gap_on_its_mesh_eV": 3.94, "barrier_range_over_the_middle_atoms_eV": 0.41, "barrier_definition": "The bulk's HSE06 conduction edge, lined up on the electrostatic potential at the slab's middle atoms, less the slab's r²SCAN+rVV10 Fermi level. The range is the span of those atoms' line-ups. That span is between single sites of a thin, relaxed slab, and isn't the mean's error. In 173 test designs the innermost atoms alone moved the mean by at most about 0.25 eV.", "bulk_HSE06_and_r2SCAN_edges_seconds_on_16_CPUs": 83, "crystals": ["CaTiO₃ is indexed in Pnma, with a = 5.435 Å, b = 7.608 Å, c = 5.350 Å, as DFT relaxed it. It started from the Crystallography Open Database's entry 1567488, which PET-MAD relaxed first."], "structure_relaxed_by_PET_MAD": {"cell_angstrom": [[-7.608, 0.0, 0.0], [0.0, -10.701, 0.0], [0.0, 0.0, 30.682]], "elements": ["O", "O", "O", "O", "Ca", "Ca", "O", "O", "Ti", "Ti", "Ti", "Ti", "O", "O", "Ca", "Ca", "O", "O", "O", "O", "O", "O", "O", "O", "Ca", "Ca", "O", "O", "Ti", "Ti", "Ti", "Ti", "O", "O", "Ca", "Ca", "O", "O", "O", "O", "O", "O", "O", "O", "Ca", "Ca", "O", "O", "Ti", "Ti", "Ti", "Ti", "O", "O", "Ca", "Ca", "O", "O", "O", "O", "O", "O", "O", "O", "Ca", "Ca", "O", "O", "Ti", "Ti", "Ti", "Ti", "O", "O", "Ca", "Ca", "O", "O", "O", "O", "Au", "Au", "Au", "Au", "Au", "Au", "Au", "Au", "Au", "Au", "Au", "Au", "Au", "Au", "Au", "Au", "Au", "Au", "Au", "Au", "Au", "Au", "Au", "Au", "Au", "Au", "Au", "Au", "Au", "Au", "Au", "Au", "Au", "Au", "Au", "Au", "Au", "Au", "Au", "Au", "Au", "Au", "Au", "Au"], "positions_angstrom": [[-3.908, -3.624, 5.5], [-3.908, -8.975, 5.5], [-7.503, -3.624, 5.5], [-7.503, -8.975, 5.5], [-1.901, -2.67, 6.242], [-1.901, -8.02, 6.242], [-5.705, -0.363, 6.15], [-5.705, -5.714, 6.15], [-7.523, -5.093, 6.456], [-7.523, -10.444, 6.456], [-3.887, -5.093, 6.456], [-3.887, -10.444, 6.456], [-1.902, -5.229, 6.401], [-1.902, -10.58, 6.401], [-5.705, -2.576, 6.592], [-5.705, -7.927, 6.592], [-3.572, -1.61, 7.515], [-3.572, -6.961, 7.515], [-0.231, -1.61, 7.515], [-0.231, -6.961, 7.515], [-4.096, -4.29, 8.074], [-4.096, -9.641, 8.074], [-7.314, -4.29, 8.074], [-7.314, -9.641, 8.074], [-1.902, -0.012, 8.905], [-1.902, -5.363, 8.905], [-5.706, -2.26, 9.055], [-5.706, -7.611, 9.055], [-0.005, -2.542, 9.106], [-0.005, -7.893, 9.106], [-3.799, -2.542, 9.106], [-3.799, -7.893, 9.106], [-1.902, -3.068, 9.19], [-1.902, -8.418, 9.19], [-5.706, -5.256, 9.478], [-5.706, -10.606, 9.478], [-3.496, -1.117, 10.292], [-3.496, -6.468, 10.292], [-0.308, -1.117, 10.292], [-0.308, -6.468, 10.292], [-4.092, -3.786, 10.8], [-4.096, -9.138, 10.797], [-7.319, -3.787, 10.796], [-7.316, -9.14, 10.792], [-1.901, -2.593, 11.552], [-1.903, -7.944, 11.552], [-5.704, -0.398, 11.811], [-5.704, -5.737, 11.817], [-7.596, -5.226, 11.965], [-7.594, -10.579, 11.956], [-3.816, -5.228, 11.964], [-3.818, -10.578, 11.957], [-1.902, -4.951, 12.046], [-1.903, -10.305, 12.032], [-5.71, -2.673, 12.124], [-5.711, -8.016, 12.115], [-3.515, -1.651, 12.976], [-3.524, -7.003, 12.963], [-0.285, -1.653, 12.966], [-0.278, -7.005, 12.953], [-4.06, -4.335, 13.59], [-4.06, -9.699, 13.583], [-7.346, -4.334, 13.584], [-7.353, -9.695, 13.574], [-1.905, -10.634, 14.482], [-1.907, -5.288, 14.504], [-5.702, -2.485, 14.596], [-5.709, -7.866, 14.588], [-0.072, -2.475, 14.566], [-0.073, -7.833, 14.554], [-3.728, -2.488, 14.561], [-3.736, -7.841, 14.558], [-1.899, -3.068, 14.841], [-1.904, -8.418, 14.832], [-5.704, -5.37, 14.997], [-5.707, -10.712, 14.995], [-3.638, -1.032, 15.614], [-3.674, -6.388, 15.588], [-0.153, -1.014, 15.586], [-0.146, -6.378, 15.572], [-8.785, -3.016, 18.047], [-13.617, -2.05, 18.061], [-10.844, -1.028, 17.997], [-9.426, -5.883, 18.104], [-6.661, -4.883, 18.041], [-11.534, -3.954, 18.006], [-10.122, -8.809, 18.028], [-7.377, -7.869, 18.023], [-12.211, -6.872, 18.05], [-8.023, -10.745, 18.02], [-12.882, -9.73, 18.01], [-10.421, -2.64, 20.413], [-7.651, -1.678, 20.43], [-12.493, -0.704, 20.412], [-11.106, -5.568, 20.448], [-8.335, -4.596, 20.464], [-13.175, -3.628, 20.463], [-11.79, -8.494, 20.444], [-9.025, -7.529, 20.444], [-13.867, -6.552, 20.418], [-9.735, -10.462, 20.387], [-6.964, -9.476, 20.431], [-12.071, -2.332, 22.815], [-9.305, -1.359, 22.815], [-6.538, -0.386, 22.815], [-12.763, -5.25, 22.815], [-9.996, -4.277, 22.815], [-7.23, -3.304, 22.815], [-13.454, -8.168, 22.815], [-10.688, -7.196, 22.815], [-7.922, -6.223, 22.815], [-11.38, -10.114, 22.815], [-8.613, -9.141, 22.815], [-8.844, -2.98, 25.182], [-13.685, -2.007, 25.182], [-10.918, -1.034, 25.182], [-9.535, -5.898, 25.182], [-6.769, -4.926, 25.182], [-11.61, -3.953, 25.182], [-10.227, -8.817, 25.182], [-7.46, -7.844, 25.182], [-12.302, -6.871, 25.182], [-8.152, -10.763, 25.182], [-12.993, -9.79, 25.182]]}, "structure_relaxed_by_DFT": {"cell_angstrom": [[-7.608, 0.0, 0.0], [0.0, -10.701, 0.0], [0.0, 0.0, 30.682]], "elements": ["O", "O", "O", "O", "Ca", "Ca", "O", "O", "Ti", "Ti", "Ti", "Ti", "O", "O", "Ca", "Ca", "O", "O", "O", "O", "O", "O", "O", "O", "Ca", "Ca", "O", "O", "Ti", "Ti", "Ti", "Ti", "O", "O", "Ca", "Ca", "O", "O", "O", "O", "O", "O", "O", "O", "Ca", "Ca", "O", "O", "Ti", "Ti", "Ti", "Ti", "O", "O", "Ca", "Ca", "O", "O", "O", "O", "O", "O", "O", "O", "Ca", "Ca", "O", "O", "Ti", "Ti", "Ti", "Ti", "O", "O", "Ca", "Ca", "O", "O", "O", "O", "Au", "Au", "Au", "Au", "Au", "Au", "Au", "Au", "Au", "Au", "Au", "Au", "Au", "Au", "Au", "Au", "Au", "Au", "Au", "Au", "Au", "Au", "Au", "Au", "Au", "Au", "Au", "Au", "Au", "Au", "Au", "Au", "Au", "Au", "Au", "Au", "Au", "Au", "Au", "Au", "Au", "Au", "Au", "Au"], "positions_angstrom": [[-3.908, -3.624, 5.5], [-3.908, -8.975, 5.5], [-7.503, -3.624, 5.5], [-7.503, -8.975, 5.5], [-1.901, -2.67, 6.242], [-1.901, -8.02, 6.242], [-5.705, -0.363, 6.15], [-5.705, -5.714, 6.15], [-7.523, -5.093, 6.456], [-7.523, -10.444, 6.456], [-3.887, -5.093, 6.456], [-3.887, -10.444, 6.456], [-1.902, -5.229, 6.401], [-1.902, -10.58, 6.401], [-5.705, -2.576, 6.592], [-5.705, -7.927, 6.592], [-3.572, -1.61, 7.515], [-3.572, -6.961, 7.515], [-0.231, -1.61, 7.515], [-0.231, -6.961, 7.515], [-4.096, -4.29, 8.074], [-4.096, -9.641, 8.074], [-7.314, -4.29, 8.074], [-7.314, -9.641, 8.074], [-1.902, -0.012, 8.905], [-1.902, -5.363, 8.905], [-5.706, -2.26, 9.055], [-5.706, -7.611, 9.055], [-0.005, -2.542, 9.106], [-0.005, -7.893, 9.106], [-3.799, -2.542, 9.106], [-3.799, -7.893, 9.106], [-1.902, -3.068, 9.19], [-1.902, -8.418, 9.19], [-5.706, -5.256, 9.478], [-5.706, -10.606, 9.478], [-3.496, -1.117, 10.292], [-3.496, -6.468, 10.292], [-0.308, -1.117, 10.292], [-0.308, -6.468, 10.292], [-4.101, -3.785, 10.794], [-4.105, -9.137, 10.79], [-7.313, -3.786, 10.792], [-7.309, -9.139, 10.787], [-1.902, -2.594, 11.551], [-1.903, -7.947, 11.548], [-5.706, -0.412, 11.807], [-5.706, -5.747, 11.816], [-7.596, -5.225, 11.959], [-7.591, -10.582, 11.948], [-3.819, -5.226, 11.955], [-3.824, -10.58, 11.947], [-1.905, -4.942, 12.025], [-1.906, -10.301, 12.011], [-5.709, -2.685, 12.149], [-5.714, -8.024, 12.131], [-3.503, -1.646, 12.978], [-3.505, -6.992, 12.962], [-0.301, -1.646, 12.966], [-0.305, -6.992, 12.954], [-4.073, -4.323, 13.579], [-4.079, -9.687, 13.567], [-7.337, -4.321, 13.574], [-7.344, -9.686, 13.563], [-1.904, -10.639, 14.427], [-1.914, -5.293, 14.468], [-5.704, -2.437, 14.578], [-5.716, -7.808, 14.542], [-0.075, -2.467, 14.569], [-0.083, -7.834, 14.552], [-3.725, -2.488, 14.568], [-3.74, -7.839, 14.55], [-1.896, -3.073, 14.83], [-1.914, -8.43, 14.812], [-5.714, -5.394, 14.959], [-5.704, -10.731, 14.968], [-3.613, -1.006, 15.579], [-3.676, -6.379, 15.57], [-0.168, -0.985, 15.558], [-0.174, -6.376, 15.558], [-8.759, -3.012, 17.895], [-13.581, -2.035, 17.936], [-10.817, -1.009, 17.87], [-9.372, -5.847, 17.975], [-6.602, -4.833, 17.925], [-11.501, -3.932, 17.833], [-10.098, -8.798, 17.89], [-7.347, -7.848, 17.868], [-12.169, -6.851, 17.899], [-7.98, -10.716, 17.874], [-12.854, -9.694, 17.876], [-10.413, -2.638, 20.224], [-7.644, -1.68, 20.242], [-12.487, -0.691, 20.231], [-11.092, -5.566, 20.253], [-8.314, -4.589, 20.285], [-13.147, -3.62, 20.295], [-11.775, -8.479, 20.263], [-9.014, -7.529, 20.252], [-13.858, -6.549, 20.227], [-9.725, -10.466, 20.209], [-6.956, -9.474, 20.251], [-12.084, -2.35, 22.568], [-9.317, -1.377, 22.568], [-6.551, -0.404, 22.568], [-12.775, -5.269, 22.568], [-10.009, -4.296, 22.568], [-7.242, -3.323, 22.568], [-13.467, -8.187, 22.568], [-10.7, -7.214, 22.568], [-7.934, -6.241, 22.568], [-11.392, -10.133, 22.568], [-8.625, -9.16, 22.568], [-8.856, -2.999, 24.936], [-13.697, -2.026, 24.936], [-10.931, -1.053, 24.936], [-9.548, -5.917, 24.936], [-6.781, -4.944, 24.936], [-11.622, -3.972, 24.936], [-10.239, -8.836, 24.936], [-7.473, -7.863, 24.936], [-12.314, -6.89, 24.936], [-8.164, -10.781, 24.936], [-13.006, -9.808, 24.936]]}, "run_times": ["search of a film's placings with PET-MAD (124 atoms): 83 s on 16 vCPUs (AMD EPYC).", "r²SCAN+rVV10 relaxation of a slab, 5 runs (44 to 124 atoms): 70 to 666 s each on 16 vCPUs (AMD EPYC).", "r²SCAN+rVV10 levels of a slab (124 atoms): 156 s on 16 vCPUs (AMD EPYC)."]}